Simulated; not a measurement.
{"formula": "Y5Ni2Sn", "space_group": "I4/mcm", "property": "magnetic ground state among collinear orders", "method": {"name": "r²SCAN", "program": "dft", "known_error": "On metals of V to Ni other than oxides and halides in our tests, it told rightly whether a magnet has a net moment or is an antiferromagnet in 82 of 96, made strong magnets' net moments 14% too large on average, and gave moments to 13 of 22 that have no magnetic order. Its competing phases and elements may have used any of our builds. Put on one zero, their energies agreed within 0.13 meV per atom in nine of ten, but about one magnetic run in fifty ended in another state."}, "notes": ["The moments are spins alone, and a site's is that within a sphere whose radius is about 0.4 of its atom's shortest bond.", "The values with spin–orbit coupling rest on a further run, with no atom moved and the spins started along c. All the others leave it out."], "caution": "Some of these results are doubtful; see the notes after them.", "values": {"magnetic_order": "ferromagnetic", "kind_of_order_is_decided_in_this_method": true, "net_moment_μB_per_formula_unit": 0.32, "magnetisation_T": 0.019, "site_moments_μB": {"Ni": 0.04}, "spin_polarisation_at_fermi_level_percent": -12, "with_spin_orbit": {"net_spin_moment_μB_per_formula_unit": 0.4}, "without_it_on_the_same_k_points": {"net_spin_moment_μB_per_formula_unit": 0.41}, "list_of_orders": [{"order": "parallel spins", "energy_meV_per_magnetic_atom": -6.6}, {"order": "no moments", "energy_meV_per_magnetic_atom": 0}]}, "structure": {"cell": {"a": 7.684, "c": 13.367}, "sites": [["Y", "4c", 0, 0, 0], ["Y", "16l", 0.1594, 0.6594, 0.1357], ["Ni", "8h", 0.3725, 0.8725, 0], ["Sn", "4a", 0, 0, 0.25]], "relaxed_in": "r²SCAN", "starting_structure": "a calculated one from the Alexandria database"}, "ground_state": {"method": "r²SCAN", "program": "dft", "energy_above_hull_meV_per_atom": 34}, "notes_on_the_results": {"notes": ["By their coarse meshes of k-points, the list's energies can be several meV off.", "The polarisation is averaged over about 0.1 eV, and is negative since it favours the minority spin.", "DFT often gives a metal weak moments that the real one lacks, so this one's may not be real.", "This is the lowest state found from eight collinear starts. The list's distances and energies, per Ni, are from rougher runs with fewer k-points, on the structure relaxed from parallel spins. With the two compared states relaxed and with the full k-points, the best other state lies 6.4 meV per Ni higher. Most of the moment lies outside the spheres of the atoms that count as magnetic, so these energies aren't couplings between those atoms' spins."]}}